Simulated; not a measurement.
{"formula": "Cu15Zn4Ge", "space_group": "P4/mmm", "property": "optical response and colour of a metal", "method": {"name": "r²SCAN", "program": "dft", "known_error": "In our tests on 21 metals, its reflectance near 633 nm missed the measured one by 4 percentage points in the median, but by 19 to 28 in copper, TiN and AuAl₂, and in an earlier test by 38 in VN."}, "notes": ["The spectrum is that of independent particles, without local fields or spin–orbit coupling. The free electrons' damping isn't calculated, but taken as 0.1 eV. The transitions between bands are smeared by 0.1 eV, and their lifetimes, which would smooth peaks and dips, are left out.", "A reflectance is a flat surface's at normal incidence, and the colour is that of its mirror reflection in daylight. They and ε are means over polarisations. The film is free-standing and has that mean ε, and the sunlight is AM1.5G. The sphere is far smaller than the wavelength, and a value for a range is a mean over photon energy.", "r²SCAN puts the filled d bands of Cu too high, so any transitions from them begin too low, in a true metal by some tenths of an eV.", "The lowest plasmon is taken as the first energy at which ε₁ rises through zero with an ε₂ under 2, or under 5 if that zero is sharp. The strongest peak of energy loss can lie far higher. Over 8 eV ε₁ often grazes zero, so the plasmon can be many eV wide, and another zero could have counted. Its energy hasn't been tested against measurement."], "structure": {"cell": {"a": 3.645, "c": 18.055}, "sites": [["Cu", "1a", 0, 0, 0], ["Cu", "2e", 0, 0.5, 0.5], ["Cu", "2g", 0, 0, 0.2012], ["Cu", "2g", 0, 0, 0.4006], ["Cu", "4i", 0, 0.5, 0.1012], ["Cu", "4i", 0, 0.5, 0.3012], ["Zn", "2h", 0.5, 0.5, 0.202], ["Zn", "2h", 0.5, 0.5, 0.4007], ["Ge", "1c", 0.5, 0.5, 0]], "relaxed_in": "r²SCAN", "starting_structure": "a calculated one from the Alexandria database"}, "values": {"unscreened_plasma_energy_of_free_electrons_eV": 7.6, "least_unscreened_plasma_energy_over_polarisations_eV": 7.17, "polarisation_of_plasmon_and_onset": "none, as they are those of the mean ε", "lowest_plasmon_eV": 12.56, "interband_onset_eV": null, "reflectance_percent": {"450 nm": 50, "550 nm": 71, "633 nm": 82, "650 nm": 84}, "permittivity_at_633_nm": {"ε1": -15, "ε2": 6.4}, "interband_ε2": {"0.5 eV": 78, "0.75 eV": 27, "1 eV": 14, "1.25 eV": 9.8, "1.5 eV": 6.4, "2 eV": 5.7, "3 eV": 7.4, "5 eV": 6.3}, "plasmonic_quality_−ε1/ε2_at_633_nm": 2.3, "colour_CIELAB": {"L*": 88, "a*": 2, "b*": 17, "C*": 18}, "sunlight_absorbed_by_an_opaque_piece_percent": 19, "daylight_through_a_10_nm_film_percent": 43, "width_of_hyperbolic_range_eV": 0.0, "absorption_of_a_small_sphere_in_water_um2_per_um3": {"400 to 700 nm": 27, "700 to 1350 nm": 1.2}, "mean_interband_ε2_from_800_to_2500_nm": 21}, "ground_state": {"method": "r²SCAN", "program": "dft", "energy_above_hull_meV_per_atom": 7, "magnetic_order": "none"}, "notes_on_the_results": {"notes": ["The free electrons' plasma energy is 7.60 eV (7.8 across c and 7.2 along c). With the transitions between bands, the lowest plasmon lies at 12.56 eV, where the mean ε₁ rises through zero and ε₂, with the free electrons' part, is 1.6.", "Up to 8 eV, the mean ε₂ of the transitions between bands has a local peak of 8.6 at 3.5 eV. It is already over 1 at 0.3 eV, the lowest energy that is looked at, so no onset is given. A clear window, in which it stays under 1 just above the plasmon, is looked for only where the plasmon lies under 5 eV.", "The absorption of a small sphere of it in water has no strong, clear peak between 0.5 and 5 eV, but rises to 82 μm² per μm³ by 5 eV. The sphere's plasmon needs ε₁ near −3.5 and a small ε₂."]}, "run_times": {"this_property": ["r²SCAN single point with independent-particle optics (20 atoms, 288 k-points, 257 bands, k·p interpolation between the k-points): 6.0 min on 4 vCPUs (Intel Xeon)."]}}